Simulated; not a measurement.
{"formula": "Ti3PoCl7", "space_group": "P3m1", "property": "magnetic ordering temperature, exchange couplings and magnons", "method": {"name": "r²SCAN+U+rVV10 (U = 1.4 eV on Ti) fit to collinear orders' energies, with a classical Monte Carlo", "program": "The DFT code and UppASD 6.0.2", "known_error": "On oxides and fluorides with a U it was mostly too low, and came within a quarter of the measured ordering temperature for 7 of 9 in our first test but only 1 of 11 in a second, where it gave 0.1 to 2 times the measured one, and it was far too high for a ferromagnetic iodide."}, "notes": ["These values belong to the calculated collinear order, which may well not be the real one, and another order would have others.", "The couplings are from the energies of collinear orders, with the relaxed crystal held. 17 runs were made, in cells of up to 22 atoms. The k-meshes have 18 to 48 points.", "The Curie–Weiss temperature is much rougher than an ordering temperature, and can have the wrong sign where couplings compete.", "A coupling's neighbours are the number of such pairs that an atom of its first site has, on average.", "With the same couplings, quantum spins S would have mean-field and Curie–Weiss temperatures (S + 1)/S times as large as these classical ones.", "With a U the couplings and magnons may still be too strong. Classical spins order too low, which can hide that in the temperature.", "The values leave out spin–orbit coupling.", "The remaining notes are on the crystal's structure and ground state.", "Nearly all the compounds of Po from which the hull is built are copies of like elements' compounds, so a missing competing phase is likelier than usual.", "Without spin–orbit coupling, the gap in r²SCAN+U+rVV10 of a compound of Pb, Bi or Po can be far wider than the real one, as it is in PbTe and Bi₂Te₃.", "With spin–orbit coupling a gap in r²SCAN+U+rVV10 is usually too narrow, so it needn't be nearer the real one than the gap without.", "r²SCAN+U+rVV10 can choose the wrong magnetic order, or give one to a crystal that really has none.", "A U can give moments to a compound with one d electron that really has none, as it does the metal SrVO₃, and VO₂, whose ions really pair."], "caution": "Some of these results are doubtful; see the notes after them.", "structure": {"cell": {"a": 7.252, "c": 6.365}, "sites": [["Ti", "3d", 0.1631, 0.8369, 0], ["Po", "1a", 0, 0, 0.3049], ["Cl", "1b", "1/3", "2/3", 0.766], ["Cl", "3d", 0.4921, 0.5079, 0.2017], ["Cl", "3d", 0.8387, 0.1613, 0.7885]], "relaxed_in": "r²SCAN+U+rVV10 (U = 1.4 eV on Ti)", "starting_structure": "a guess, made by putting other elements into another crystal's structure, with its cell estimated from like compounds, by learned potentials and a fit to DFT's volumes"}, "values": {"curie_temperature_K": 17, "mean_field_temperature_K": 39, "curie_weiss_temperature_K": 39, "model_keeps_the_order": true, "magnon_bandwidth_meV": 32, "spin_wave_stiffness_meV_Å2": 29, "exchange_stiffness_pJ_per_m": 0.12, "mean_spins_with_what_they_induce_μB": {"Ti": 1.0}, "chief_couplings": [{"pair": "Ti–Ti", "distance_Å": 3.55, "neighbours": 2, "J_meV": 3.73}, {"pair": "Ti–Ti", "distance_Å": 3.7, "neighbours": 2, "J_meV": 1.41}, {"pair": "Ti–Ti", "distance_Å": 6.37, "neighbours": 2, "J_meV": 0.17}, {"pair": "Ti–Ti", "distance_Å": 7.25, "neighbours": 4, "J_meV": -0.12}]}, "ground_state": {"method": "r²SCAN+U+rVV10", "program": "dft", "energy_above_hull_meV_per_atom": 65, "magnetic_order": "ferromagnetic", "kind_of_order_is_decided_in_this_method": false}, "notes_on_the_results": {"notes": ["They are fitted to E = −Σ J e·e over pairs of unit vectors, so a positive J favours parallel spins. There are 7 couplings, out to 7.3 Å, which take in those of longer bonds. Of the couplings, 3 are too small to tell from none, and taken as none. The fit misses the energies by 0.08 meV per spin, where those energies span 7.3 meV per spin. So large a misfit could hide weak couplings that matter, so the results are rough.", "All of one atom's couplings add up to: Ti +10.1 meV.", "In the model this order is stable against every small turn, so no spiral, canting or other order lies lower.", "The magnons are from linear spin-wave theory without anisotropy. Their stiffness is the geometric mean of three principal values that run from 14 to 41 meV Å².", "The remaining notes are on the crystal's structure and ground state.", "The magnetic order is undecided, since the lowest states are too close to rank with confidence.", "The gap depends on the order: in r²SCAN+U+rVV10 and on the same k-points, another state, with opposed spins and no net moment, has a gap that is 0.07 eV wider."]}, "run_times": {"this_property": ["r²SCAN+U+rVV10 single point, 15 runs (22 atoms, spin-polarised): from 29 s to 4.8 min (both of those: 24 k-points) on 16 vCPUs, summing to 24 min.", "r²SCAN+U+rVV10 single point, 2 runs (11 atoms, 48 k-points, spin-polarised): 1.9 to 2.8 min each on 4 vCPUs (Intel Xeon).", "UppASD, classical Heisenberg Monte Carlo temperature scan with the model's ground state and spin waves (3 spins and 15 couplings per cell, supercells of some thousands of spins): 34 s on 16 vCPUs (AMD EPYC).", "Together these used 7.0 vCPU-hours."]}}